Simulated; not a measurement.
{"formula": "CrRuAs", "space_group": "Pnma", "property": "Bader charges", "method": {"name": "r²SCAN, with Bader's analysis of the density", "program": "our DFT code", "known_error": "In our tests on over 100 crystals, our DFT code's and VASP's mean charges of an element differed by 0.01 e in the median, and by about 0.3 e at most, in perchlorates, where our DFT code's match a calculation with all the electrons."}, "notes": ["A Bader charge is not an oxidation state: in a salt it's usually smaller, and in an alloy it also counts how the atoms share the space.", "Our own script averages the atoms' charges, and gives any maximum of the density on a bond between two like atoms of a non-metal or metalloid to those atoms.", "Electrons between the atoms, as in an electride, count as an atom's unless the density has a maximum there.", "The remaining notes are on the crystal's structure and ground state.", "r²SCAN can give a metal moments that are too large, or that the real one lacks, and can choose the wrong order.", "r²SCAN's large moments on Cr made several metals' volumes over 5% too large in our tests."], "caution": "The crystal's structure or ground state is in some doubt; see the notes after the results.", "structure": {"cell": {"a": 6.324, "b": 3.93, "c": 7.167}, "sites": [["Cr", "4c", 0.0271, 0.25, 0.1822], ["Ru", "4c", 0.1466, 0.25, 0.5625], ["As", "4c", 0.266, 0.25, 0.8796]], "relaxed_in": "r²SCAN", "starting_structure": "a calculated one from the Open Quantum Materials Database"}, "values": {"mean_charges_e": {"Cr": 0.95, "Ru": -0.42, "As": -0.53}, "mean_basin_volumes_Å3": {"Cr": 11.5, "Ru": 16.6, "As": 16.4}}, "ground_state": {"method": "r²SCAN", "program": "our DFT code", "energy_above_hull_meV_per_atom": 0, "magnetic_order": "antiferromagnetic"}, "notes_on_the_results": {"notes": ["The remaining notes are on the crystal's structure and ground state.", "The ground state's bands, in r²SCAN, touch or overlap only slightly, and that functional can close a real gap."]}, "run_times": {"this_property": ["Our DFT code, r²SCAN single point with Bader charges (12 atoms, 540 k-points, spin-polarised): 52 s on 16 vCPUs (AMD EPYC)."]}}